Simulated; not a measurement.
{"formula": "GaN", "crystal": "GaN", "space_group": "P6_3mc", "property": "how much a point defect lowers the lattice thermal conductivity", "of": {"defect": "Au on Ga's site", "site": "2b (0.3333, 0.6667, 0)", "charge": 1, "unpaired_electrons": 3, "guest's_distance_from_that_site_in_r²SCAN_Å": 0.01, "masses_amu": {"Au": 197.0, "Ga": 69.7}, "1e20_per_cm3_as_percent_of_the_atoms": 0.11}, "series": ["Defects on Ga's site in GaN, at a charge of +1, as scatterers of heat", "Au on Ga's site in GaN, at each charge, as a scatterer of heat", "Au on Ga's site in different crystals, at a charge of +1, as a scatterer of heat"], "method": {"programs": "VASP 6.6.1 for the forces, phono3py 4.13 for three-phonon scattering and the Boltzmann equation, FourPhonon 1.3 for four-phonon scattering, and our own scripts for the sum over the three lowest branches, isotope scattering (by Tamura's formula), relaxations, force constants and T-matrix", "steps": ["The defect's spin and starting structure were taken from a separate search of ours in VASP, among several structures. By that search's energies in r²SCAN, set against HSE06's band edges, this is its stable charge for Fermi levels from 0 to 1 eV above the valence-band top, in a gap of 3.21 eV.", "It was relaxed in r²SCAN in supercells of 72 and 192 sites, and from r²SCAN's structure in HSE06 and in PBEsol in 72, each at that method's own lattice constants, in a uniform background charge, with its spin held. Since one k-point can distort a defect in the small supercell, r²SCAN relaxed it there with 3 symmetric ones, and the force that one alone then leaves was taken out of the other two methods' relaxations. Its distances and stretching constants are given for the large supercell in r²SCAN, and for the small one in the other two. ", "In each of those, force constants were calculated for the guest and its first neighbours, and for any far-moved or spin-bearing atoms and their neighbours, by moves of ±0.02 Å, with symmetry used for equivalent atoms. In r²SCAN's small supercell that was done for the nearest 18 atoms, out to about the second neighbours, and every method takes the outer ones' part from there. HSE06 and PBEsol take the change from the small supercell to the large one from r²SCAN. Further out, to about 9 Å, the change in the force constants comes from the defect's strain and the pure crystal's third-order constants.", "Each phonon's rate of scattering is the T-matrix's, which holds to all orders for one defect in an endless crystal (after Mingo and others, 2010). It's averaged over the defect's orientations, multiplied by the concentration, and added to the phonon's other rates. A rate that is given for a frequency is a weighted mean over the phonons within about 12% of it, each scaled to it as the fourth power (or within about 20% and as the square, for the pure crystal's). So near a sharp resonance it can be far from the rate at that very frequency. Mass and bonds interfere, so their separate parts don't add up to the whole. A resonance here is a frequency at which one scattering channel's phase shift rises through an odd multiple of π/2, where that channel scatters as strongly as it can. It may be sharp or very broad, and is counted only if the shift goes on by at least 0.1π before it falls back. The shifts are found with the crystal's spectrum smoothed over about 0.2% of its highest frequency, so a resonance that needs a sharper feature of that spectrum, such as a flat band's edge, isn't counted. In 200 tests on coarser grids of frequencies and wavevectors, 96% gave the same result within 3%. In the others the lowest resonance moved by up to 60%, or was found on only one grid.", "The pure crystal was relaxed in each method, at 0 K and with no thermal expansion. HSE06's was relaxed in r²SCAN with the hybrid's change in the forces and stress added, as found in a supercell of 72 atoms.", "Its harmonic force constants come from moving each atom by ±0.02 Å, in r²SCAN in a supercell of 192 atoms. HSE06's and PBEsol's are those, plus the method's own difference from r²SCAN in 72 atoms. Each supercell has one k-point, away from Γ, and a cutoff of 420 eV. The dipoles' long-range part has VASP's Born charges in PBEsol, and the electronic permittivity in r²SCAN from our DFT code. It's multiplied by 1.05 in HSE06 and 0.91 in PBEsol, as fitted to their distant force constants.", "Its third- and fourth-order constants were fitted to the forces in small, randomly shaken supercells, in r²SCAN and in PBEsol. HSE06 has no fit of its own. It takes r²SCAN's, with the third order multiplied by 0.99, the ratio of the two methods' cubic forces in one shaken supercell.", "The conductivity is the lattice's alone, with three-phonon, four-phonon and natural isotope scattering, and is a mean over directions unless one is named. Relaxation times were summed over a mesh of 10,935 wavevectors, except in the three lowest branches, which our own script summed over 6,000 distinct ones that crowd towards Γ. There the three- and four-phonon rates are interpolated, with the three-phonon ones near Γ calculated on meshes two and four times as fine. For longer waves than were calculated, both are taken to fall as the square of the frequency. What the full solution of the Boltzmann equation adds to the relaxation times' result was taken from a mesh of 2,025 wavevectors, and the tunnelling between branches was added."], "known_error": "This method missed our pass mark against measurements at 300 K. For 11 impurities that give few free carriers, r²SCAN's added thermal resistivity is typically off by a factor of 1.6, either way, where the mark was 1.5. The worst three are off by 2.5 to 3, and the conductivity itself typically by 22%. Of 21 pairs of their samples that differ clearly, 15 are in the right order. A twelfth impurity gave no result. It's much worse for dopants that give free carriers. For five in Si, 3C-SiC and GaN, the measured added resistivity is typically four times r²SCAN's, and can be far more, probably because the carriers' own scattering is left out. So these values aren't those of a crystal with that many free carriers. The change in the force constants is cut off beyond the nearest atoms, in every method alike. Against r²SCAN's own forces for a frozen sound wave, on ten dopants, that put the bonds' part of the scattering off by about 10% in the middle of the acoustic band, and by a typical factor of 1.5 (2.7 at worst) at the lowest frequencies tested, either way. Against published calculations of 12 defects, r²SCAN's added resistivity is within 40% for nine. For three shallow dopants it's about two to four times smaller than theirs, which we haven't explained."}, "results": {"r²SCAN": {"mean_conductivity_at_300_K_without_free_carriers_W_per_m_K": {"pure": 236, "1e17 per cm³": 234, "1e18 per cm³": 222, "1e19 per cm³": 177, "1e20 per cm³": 84.9, "1e21 per cm³": 26.2}, "defects_per_cm3_that_lower_it_by": {"a tenth": 2.1e+18, "half": 4.5e+19}, "with_1e20_defects_per_cm3": {"fall_at_300_K_percent": 64, "added_thermal_resistivity_at_300_K_m_K_per_kW": 7.5, "conductivity_at_300_K_with_part_of_the_scattering_W_per_m_K": {"the change of mass alone": 106, "the change of the bonds alone": 129}, "other_conductivities_W_per_m_K": {"across c, at 300 K": {"pure": 234, "with_defects": 83.6}, "along c, at 300 K": {"pure": 241, "with_defects": 87.4}, "at 200 K": {"pure": 388, "with_defects": 110}, "at 400 K": {"pure": 169, "with_defects": 70.7}, "at 600 K": {"pure": 106, "with_defects": 53.8}, "with boundaries that limit free paths to 20 nm, at 300 K": {"pure": 21.3, "with_defects": 16.3}, "with boundaries that limit free paths to 100 nm, at 300 K": {"pure": 61.5, "with_defects": 33.7}, "with boundaries that limit free paths to 1000 nm, at 300 K": {"pure": 147, "with_defects": 54.2}}, "below_which_half_of_the_heat_is_carried_by_relaxation_times_at_300_K": {"frequency_THz": {"pure": 3.5}, "free_path_nm": {"pure": 350}}, "mean_scattering_rates_of_phonons_at_300_K_per_ns": {"1 THz": {"by_the_defects": 0.34, "by_their_mass_alone": 0.17, "by_their_bonds_alone": 0.052, "in_the_pure_crystal": 1.3}, "1.5 THz": {"by_the_defects": 4.3, "by_their_mass_alone": 1.1, "by_their_bonds_alone": 0.32, "in_the_pure_crystal": 2.2}, "2 THz": {"by_the_defects": 150, "by_their_mass_alone": 5.2, "by_their_bonds_alone": 1.4, "in_the_pure_crystal": 3.9}, "3 THz": {"by_the_defects": 48, "by_their_mass_alone": 110, "by_their_bonds_alone": 33, "in_the_pure_crystal": 12}, "4 THz": {"by_the_defects": 36, "by_their_mass_alone": 75, "by_their_bonds_alone": 82, "in_the_pure_crystal": 30}, "6 THz": {"by_the_defects": 56, "by_their_mass_alone": 33, "by_their_bonds_alone": 49, "in_the_pure_crystal": 27}}}, "lowest_resonance": {"frequency_THz": 2.2}, "the_guest's_neighbours": [{"to": "4 N", "distance_Å": 2.13, "stretching_constant_eV_per_Å2": 4.6}], "Ga's_neighbours_in_the_pure_crystal": [{"to": "4 N", "distance_Å": 1.95, "stretching_constant_eV_per_Å2": 8.2}], "principal_stiffnesses_against_moving_that_atom_alone_eV_per_Å2": {"Au": [8.4, 8.4, 9.3], "Ga in the pure crystal": [18.7, 19.2, 19.2]}}, "HSE06": {"mean_conductivity_at_300_K_without_free_carriers_W_per_m_K": {"pure": 234, "1e17 per cm³": 233, "1e18 per cm³": 221, "1e19 per cm³": 177, "1e20 per cm³": 86.5, "1e21 per cm³": 27.9}, "defects_per_cm3_that_lower_it_by": {"a tenth": 2.2e+18, "half": 4.7e+19}, "with_1e20_defects_per_cm3": {"fall_at_300_K_percent": 63, "added_thermal_resistivity_at_300_K_m_K_per_kW": 7.3, "conductivity_at_300_K_with_part_of_the_scattering_W_per_m_K": {"the change of mass alone": 108, "the change of the bonds alone": 137}, "other_conductivities_W_per_m_K": {"across c, at 300 K": {"pure": 235, "with_defects": 86.0}, "along c, at 300 K": {"pure": 234, "with_defects": 87.5}, "at 200 K": {"pure": 390, "with_defects": 114}, "at 400 K": {"pure": 167, "with_defects": 71.3}, "at 600 K": {"pure": 104, "with_defects": 53.6}, "with boundaries that limit free paths to 20 nm, at 300 K": {"pure": 21.5, "with_defects": 16.4}, "with boundaries that limit free paths to 100 nm, at 300 K": {"pure": 60.9, "with_defects": 33.1}, "with boundaries that limit free paths to 1000 nm, at 300 K": {"pure": 144, "with_defects": 52.8}}, "below_which_half_of_the_heat_is_carried_by_relaxation_times_at_300_K": {"frequency_THz": {"pure": 3.4}, "free_path_nm": {"pure": 370}}, "mean_scattering_rates_of_phonons_at_300_K_per_ns": {"1 THz": {"by_the_defects": 0.28, "by_their_mass_alone": 0.17, "by_their_bonds_alone": 0.039, "in_the_pure_crystal": 1.2}, "1.5 THz": {"by_the_defects": 3.0, "by_their_mass_alone": 1.1, "by_their_bonds_alone": 0.23, "in_the_pure_crystal": 2.1}, "2 THz": {"by_the_defects": 51, "by_their_mass_alone": 4.9, "by_their_bonds_alone": 0.94, "in_the_pure_crystal": 3.9}, "3 THz": {"by_the_defects": 69, "by_their_mass_alone": 99, "by_their_bonds_alone": 13, "in_the_pure_crystal": 12}, "4 THz": {"by_the_defects": 36, "by_their_mass_alone": 83, "by_their_bonds_alone": 97, "in_the_pure_crystal": 30}, "6 THz": {"by_the_defects": 57, "by_their_mass_alone": 34, "by_their_bonds_alone": 49, "in_the_pure_crystal": 29}}}, "lowest_resonance": {"frequency_THz": 2.3}, "the_guest's_neighbours": [{"to": "4 N", "distance_Å": 2.12, "stretching_constant_eV_per_Å2": 4.5}], "Ga's_neighbours_in_the_pure_crystal": [{"to": "3 N", "distance_Å": 1.94, "stretching_constant_eV_per_Å2": 8.1}, {"to": "1 N", "distance_Å": 1.95, "stretching_constant_eV_per_Å2": 7.6}], "principal_stiffnesses_against_moving_that_atom_alone_eV_per_Å2": {"Au": [8.8, 8.8, 9.2], "Ga in the pure crystal": [18.4, 19.4, 19.4]}}, "PBEsol": {"mean_conductivity_at_300_K_without_free_carriers_W_per_m_K": {"pure": 221, "1e17 per cm³": 219, "1e18 per cm³": 208, "1e19 per cm³": 169, "1e20 per cm³": 83.5, "1e21 per cm³": 25.8}, "defects_per_cm3_that_lower_it_by": {"a tenth": 2.3e+18, "half": 5.1e+19}, "with_1e20_defects_per_cm3": {"fall_at_300_K_percent": 62, "added_thermal_resistivity_at_300_K_m_K_per_kW": 7.4, "conductivity_at_300_K_with_part_of_the_scattering_W_per_m_K": {"the change of mass alone": 102, "the change of the bonds alone": 124}, "other_conductivities_W_per_m_K": {"across c, at 300 K": {"pure": 220, "with_defects": 82.3}, "along c, at 300 K": {"pure": 223, "with_defects": 86.0}, "at 200 K": {"pure": 367, "with_defects": 109}, "at 400 K": {"pure": 157, "with_defects": 69.2}, "at 600 K": {"pure": 97.0, "with_defects": 52.0}, "with boundaries that limit free paths to 20 nm, at 300 K": {"pure": 20.6, "with_defects": 16.0}, "with boundaries that limit free paths to 100 nm, at 300 K": {"pure": 58.6, "with_defects": 33.2}, "with boundaries that limit free paths to 1000 nm, at 300 K": {"pure": 138, "with_defects": 53.9}}, "below_which_half_of_the_heat_is_carried_by_relaxation_times_at_300_K": {"frequency_THz": {"pure": 3.4}, "free_path_nm": {"pure": 350}}, "mean_scattering_rates_of_phonons_at_300_K_per_ns": {"1 THz": {"by_the_defects": 0.4, "by_their_mass_alone": 0.19, "by_their_bonds_alone": 0.061, "in_the_pure_crystal": 1.3}, "1.5 THz": {"by_the_defects": 6.1, "by_their_mass_alone": 1.2, "by_their_bonds_alone": 0.38, "in_the_pure_crystal": 2.4}, "2 THz": {"by_the_defects": 290, "by_their_mass_alone": 5.9, "by_their_bonds_alone": 1.7, "in_the_pure_crystal": 4.1}, "3 THz": {"by_the_defects": 37, "by_their_mass_alone": 130, "by_their_bonds_alone": 72, "in_the_pure_crystal": 13}, "4 THz": {"by_the_defects": 37, "by_their_mass_alone": 59, "by_their_bonds_alone": 60, "in_the_pure_crystal": 33}, "6 THz": {"by_the_defects": 55, "by_their_mass_alone": 32, "by_their_bonds_alone": 47, "in_the_pure_crystal": 29}}}, "lowest_resonance": {"frequency_THz": 2.0}, "the_guest's_neighbours": [{"to": "4 N", "distance_Å": 2.11, "stretching_constant_eV_per_Å2": 5.4}], "Ga's_neighbours_in_the_pure_crystal": [{"to": "4 N", "distance_Å": 1.95, "stretching_constant_eV_per_Å2": 7.9}], "principal_stiffnesses_against_moving_that_atom_alone_eV_per_Å2": {"Au": [8.9, 8.9, 9.8], "Ga in the pure crystal": [17.7, 18.4, 18.4]}}}, "agreement": "At 300 K, 1e20 of these defects per cm³ lower the mean conductivity by 64% in r²SCAN, 63% in HSE06 and 62% in PBEsol. So the methods agree closely on the added resistivity, whose largest value is 1.03 times the smallest. Beside that of the Ga that it replaces, the guest's mean stiffness is 54% lower in r²SCAN, 53% lower in HSE06 and 49% lower in PBEsol. In r²SCAN and PBEsol the changes of mass and of the bonds scatter about equally; in HSE06 the change of mass alone scatters more than that of the bonds. The lowest resonance is at 2.2 THz in r²SCAN, 2.3 THz in HSE06 and 2.0 THz in PBEsol.", "structure": {"host": {"cell_in_Å": {"r²SCAN": {"a": 3.189, "c": 5.193}, "HSE06": {"a": 3.184, "c": 5.18}, "PBEsol": {"a": 3.181, "c": 5.182}}, "sites_in_r²SCAN": [["Ga", "2b", 0.3333, 0.6667, 0.0], ["N", "2b", 0.3333, 0.6667, 0.3768]], "starting_structure": "a calculated one from the Materials Project"}, "the_guest's_place_in_r²SCAN_as_fractions_of_the_cell": [0.334, 0.667, 0.002], "nearby_atoms_in_r²SCAN_in_Å_from_the_guest_with_x_along_a_and_y_in_the_plane_of_a_and_b": [["Au", 0.0, 0.0, 0.0], ["N", 0.0, 0.0, 2.13], ["N", 1.74, -1.01, -0.71], ["N", 0.0, 2.01, -0.71], ["N", -1.74, -1.01, -0.71], ["Ga", 1.64, -0.95, 2.62], ["Ga", 0.0, 1.89, 2.62], ["Ga", -1.64, -0.95, 2.62], ["N", 0.0, 0.0, -3.24], ["Ga", -1.63, 2.79, 0.0], ["Ga", 1.6, -2.81, 0.0], ["Ga", 3.24, 0.02, 0.0], ["Ga", 1.63, 2.79, 0.0], ["Ga", -3.24, 0.02, 0.0], ["Ga", -1.6, -2.81, 0.0], ["Ga", 1.61, -0.93, -2.66], ["Ga", 0.0, 1.86, -2.66], ["Ga", -1.61, -0.93, -2.66]]}, "notes": {"on all the methods": ["These values are for this defect alone, spread at random, with no clusters or precipitates. The higher concentrations may be far more than the crystal can dissolve.", "A charged defect comes with free carriers or with other defects that balance its charge, and their own scattering is left out, as is any heat that carriers conduct. For a shallow dopant, the free carriers can scatter more than the dopant does.", "The charge's pull on the ions is included only within the supercell. In 16 tests in r²SCAN, carrying it on to 11 Å by Coulomb's law typically raised the added resistivity by about 10% (from −4 to +21%), so it's probably a little low here, unless other charges screen that pull. The rates at the lowest frequencies typically rose by half, and at most nearly threefold, while some others fell. In 56 more tests it moved the lowest resonance by over 10% in about a tenth, and at most by a factor of two.", "Scattering by the defect's spin, or by its hopping between equivalent distortions, is left out.", "Spin–orbit coupling is left out.", "In r²SCAN, the added resistivity at 1e20 per cm³ changes by 1.7% without the finest mesh of wavevectors, by relaxation times, and by 2.4% if the second neighbours' own force constants come from the strain alone.", "In the small supercell, one k-point leaves a force of up to 0.10 eV/Å in r²SCAN on the structure that was relaxed with several. So the defect feels its periodic images strongly there, and the other methods' differences from r²SCAN are less sure.", "The pure crystal's own force constants and scattering rates were calculated once beforehand, in 599 core-hours, which the runs below leave out.", "VASP prints its BRMIX warning once in a charged cell's first, rough run, since that starts from neutral atoms' density. That one is harmless."], "on r²SCAN": ["Left free, it lost some of the symmetry of r²SCAN's structure in the small supercell, but gained under 1 meV by that. The single k-point lacks that symmetry too and is the likely cause, so it was relaxed again with the symmetry held, and that is the structure used."]}, "run_times": ["r²SCAN relaxation in VASP, 4 runs (72 to 192 atoms): 767 to 6,534 s each on 32 vCPUs (AMD EPYC, Intel Xeon).", "r²SCAN relaxation in VASP (72 atoms): 424 s on 16 vCPUs (AMD EPYC).", "r²SCAN force constants in VASP, 7 runs (72 atoms): 1,055 to 1,316 s each on 16 vCPUs (AMD EPYC, Intel Xeon).", "the change in the force constants, and the supercell's stability, 4 runs: 1 to 3 s each on 4 vCPUs (AMD EPYC, Intel Xeon).", "r²SCAN force constants in VASP, 3 runs (192 atoms): 4,924 to 8,519 s each on 32 vCPUs (AMD EPYC, Intel Xeon).", "the T-matrix, and the Boltzmann equation in phono3py, 3 runs: 199 to 256 s each on 16 vCPUs (AMD EPYC, Intel Xeon).", "the scattering's phase shifts, for any resonances, 3 runs: 69 to 84 s each on 16 vCPUs (AMD EPYC).", "HSE06 relaxation in VASP (72 atoms): 1,460 s on 32 vCPUs (AMD EPYC).", "HSE06 single point, with the orbitals' phases, in VASP (72 atoms): 769 s on 32 vCPUs (AMD EPYC).", "HSE06 force constants in VASP, 3 runs (72 atoms): 2,699 to 3,480 s each on 32 vCPUs (AMD EPYC, Intel Xeon).", "PBEsol relaxation in VASP (72 atoms): 406 s on 16 vCPUs (Intel Xeon).", "PBEsol force constants in VASP (72 atoms): 1,205 s on 16 vCPUs (Intel Xeon)."]}